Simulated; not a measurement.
{"formula": "La6Ga2N", "space_group": "C2/m", "property": "orbital make-up of the electronic states", "method": {"name": "r²SCAN, with Löwdin's projections of the states", "program": "our DFT code", "known_error": "In our tests on 61 crystals, our DFT code and VASP agreed within 0.05 eV on a centre and 1 point on a share nine times in ten, but another choice of orbitals often changes a share by 10 to 60% of itself, and typically moves a centre by 0.1 eV, or by 0.3 for an early metal's d and 0.7 for a metal's p."}, "notes": ["Our DFT code projects the states on free atoms' orbitals, made orthogonal by Löwdin's method, and our own script averages over energy, so counts and shares are approximate.", "A shell's centre is the mean energy of the middle 80% of its filled states, over all its element's atoms, and its marks are the means around their 10% and 90% points. Its count includes its share of the bonds, so a formally empty shell has one too.", "What a shell has below the lowest energy that is counted, as in the 2s bands of N, O and F, is left out, so its count can be short.", "Energies are from the Fermi level, and states are counted down to −12 eV, or −17 for Ga 4s. A shell may have gaps between its marks, so its centre is a mean and needn't be a level. Weight in a distant band can pull a mark far out, and the centre too.", "Densities of states are of both spins, and are converged to about 5%, except beside narrow peaks and in dips. Those at the Fermi level are averaged over about 0.1 eV, so beside a steep edge they take in its tail.", "The rest of the states lies in shells that aren't named, such as most elements' outer s, or in no orbital, as between the atoms. Most metals' empty p shells aren't projected on, so their neighbours' counts and shares take in part of that weight.", "The d shell of La is wide enough to take in part of the neighbours' states, so its weight in the filled states and at the Fermi level can be too high.", "The f shell of La is empty in the free atom, so its count is mixed in from other states, and its weight in the filled states and at the Fermi level depends much on the projection."], "structure": {"cell": {"a": 12.353, "b": 7.15, "c": 7.134, "beta": 125.19}, "sites": [["La", "4i", 0.2444, 0, 0.2927], ["La", "8j", 0.0261, 0.2459, 0.7813], ["Ga", "4i", 0.2503, 0, 0.7535], ["N", "2a", 0, 0, 0]], "relaxed_in": "r²SCAN", "starting_structure": "a calculated one from the Alexandria database"}, "values": {"filled_shells": {"La 5d": {"electrons_per_atom": 2.0, "centre_eV": -1.43, "lower_mark_eV": -4.5, "upper_mark_eV": -0.2}, "La 4f": {"electrons_per_atom": 0.2, "centre_eV": -1.29, "lower_mark_eV": -3.9, "upper_mark_eV": -0.1}, "Ga 4s": {"electrons_per_atom": 1.3, "centre_eV": -5.73, "lower_mark_eV": -6.0, "upper_mark_eV": -5.2}, "Ga 4p": {"electrons_per_atom": 2.2, "centre_eV": -1.29, "lower_mark_eV": -2.0, "upper_mark_eV": -0.5}, "N 2p": {"electrons_per_atom": 3.7, "centre_eV": -3.77, "lower_mark_eV": -4.1, "upper_mark_eV": -3.1}}, "states_at_the_fermi_level_per_eV_per_atom": 0.59, "mean_states_per_eV_per_atom_in_ranges_from_the_fermi_level": {"−1.5 to 0 eV": 0.94, "−0.3 to 0 eV": 0.97, "0 to 0.3 eV": 0.78, "0 to 1.5 eV": 1.24}, "shares_at_the_fermi_level_percent": {"La 5d": 72, "La 4f": 9, "Ga 4p": 7, "N 2p": 2, "the rest": 9}, "states_at_the_fermi_level_per_eV_per_atom_of_its_element": {"La 5d": 0.64, "La 4f": 0.08, "Ga 4s": 0.006, "Ga 4p": 0.19, "N 2p": 0.13}}, "ground_state": {"method": "r²SCAN", "program": "our DFT code", "energy_above_hull_meV_per_atom": 101, "magnetic_order": "none"}, "notes_on_the_results": {"notes": ["Within 1.5 eV of the Fermi level the density of states, per eV and atom and averaged over about 0.1 eV, is highest (1.50) at +0.90 eV. Within 1.5 eV of the Fermi level it is lowest (0.55) at +0.05 eV."]}, "run_times": {"this_property": ["Our DFT code, r²SCAN single point with density of states (9 atoms, 6×6×6 k-mesh, 11×11×11 k-mesh for the density of states): 53 s on 16 vCPUs (Intel Xeon)."]}}